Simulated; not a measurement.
{"formula": "Ca2ZnWN4", "space_group": "Pmn2_1", "property": "refractive index and optical absorption", "method": {"name": "r²SCAN by independent particles, moved to HSE06's gap, without excitons, local fields, phonons or spin–orbit coupling", "program": "dft", "known_error": "In our tests on 54 crystals with direct gaps over 1.2 eV, it missed the refractive index measured below the gap by 3% on average, while Abbe numbers were about a quarter too high, and absorption near the edge was often only half the measured."}, "notes": ["If p, d or f levels of W form a band edge, spin–orbit coupling mixes them, which can brighten a weak or forbidden transition, though not one that parity forbids, and can shrink the spread between polarisations.", "The onsets share the error of HSE06's gap. In our tests on 150 semiconductors to which it gave 1 to 4 eV, HSE06 missed the measured gap by 0.3 eV on average, and was up to about 1 eV too narrow in ionic ones.", "Coordinates of k are in the reciprocal axes of the conventional cell.", "The remaining notes are on the crystal's structure and ground state.", "The gap in r²SCAN is typically 20 to 30% too narrow, by our tests."], "caution": "The crystal's structure or ground state is in some doubt; see the notes after the results.", "structure": {"cell": {"a": 6.98, "b": 6.327, "c": 5.475}, "sites": [["Ca", "4b", 0.2477, 0.1827, 0], ["Zn", "2a", 0, 0.3376, 0.4849], ["W", "2a", 0, 0.6608, 0.9805], ["N", "2a", 0, 0.3963, 0.1231], ["N", "2a", 0, 0.6231, 0.6468], ["N", "4b", 0.2292, 0.8104, 0.0544]], "relaxed_in": "r²SCAN", "starting_structure": "a calculated one from the Alexandria database"}, "values": {"refractive_index_at_long_wavelengths": 2.31, "electronic_permittivity": 5.34, "refractive_index_at_589_nm": 2.41, "refractive_index_at_589_nm_by_polarisation": {"along a": 2.48, "along b": 2.36, "along c": 2.4}, "birefringence_at_long_wavelengths": 0.089, "birefringence_at_589_nm": 0.121, "abbe_number": 17, "onset_of_direct_absorption_at_1_per_μm_eV": 3.65, "onset_above_band_gap_eV": 0.26, "onset_of_direct_absorption_at_10_per_μm_eV": 4.14, "direct_absorption_at_589_nm_per_μm": 0, "efficiency_of_an_ideal_solar_cell_0.5_μm_thick_by_direct_absorption_percent": 0.8}, "ground_state": {"method": "r²SCAN", "program": "dft", "energy_above_hull_meV_per_atom": 58, "magnetic_order": "none"}, "notes_on_the_results": {"notes": ["Every transition is moved up by 0.75 eV, which makes the least direct gap 3.51 eV, as in HSE06. The band gap in HSE06 is 3.39 eV, and without phonons nothing is absorbed between the two.", "The transition across r²SCAN's least direct gap, at a point near k = (0, 0.13, 0), is forbidden or nearly so: its Kane energy 2|p|²/m is under 0.01 eV. The first transition at that point whose mean Kane energy is 1 eV or more lies 1.73 eV higher.", "Some polarisation reaches 1 per μm at 3.58 eV, and at 4.09 eV all of them do, a spread of 0.51 eV. By axis, it is first reached at 3.58 eV along a, 4.09 eV along b and 3.90 eV along c.", "Up to 11 eV, the mean ε₂, smoothed, has a peak of 7.6 at 5.5 eV.", "The remaining notes are on the crystal's structure and ground state.", "The crystal lies 58 meV per atom above another structure of this formula, one from our own calculations in space group P2_1/m."]}, "run_times": {"this_property": ["HSE06 single point with band energies (16 atoms, 54 k-points, bands at 8 k-points): 45 s on 16 vCPUs (AMD EPYC).", "r²SCAN single point with independent-particle optics, 2 runs (16 atoms, 72 k-points): 35 s (1 k-point for the optics, 57 empty bands) and 4.5 min (81 empty bands) on 4 vCPUs (AMD EPYC).", "Together these used 32 vCPU-minutes."]}}